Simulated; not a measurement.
{"series": "Cd on B in BP", "what_changes": "the dopant's concentration, and with it the shape of its ordered array", "about": "These values are gathered from the members' own records, and the series may have further members that aren't given here. A pair of members is compared in the methods that have both. The methods disagree on it if two put it in opposite orders, each by more than any stated margin, and it's otherwise too close to tell if one is within that margin. Signs are counted likewise. A percentage is null where the mean size is within the margin. Agreement between methods doesn't show that they're right.", "quantities": [{"quantity": "the lattice's mean linear strain over the dopants' density, in Å³", "methods_and_checks": ["r²SCAN in VASP 6.6.1 (our patched build): the stress of an ordered supercell, relaxed at the undoped lattice, over the host's stiffness. Against measured lattices, for 17 dopants in Si, Ge, diamond, GaAs, GaSb and two oxides, the median error in the strain over the dopants' density was 0.25 Å³, or 9%, with every sign right, which passed our check. In those oxides, Nb's in SrTiO₃ was 1% too large, and Sn's in In₂O₃ 37% too small. It has no layered host."], "members": [{"member": "1.56% of the B sites (6.7×10²⁰ cm⁻³)", "note": "In HSE06, r²SCAN, TASK and LAK its carriers are neither clearly free nor clearly bound. In HSE06, r²SCAN, TASK and LAK a band edge isn't well defined.", "r²SCAN": 6.9}, {"member": "3.12% of the B sites (1.3×10²¹ cm⁻³)", "note": "In HSE06, r²SCAN, TASK and LAK its carriers are neither clearly free nor clearly bound. In HSE06, r²SCAN, TASK and LAK a band edge isn't well defined.", "r²SCAN": 6.88}, {"member": "6.25% of the B sites (2.7×10²¹ cm⁻³)", "note": "In HSE06, r²SCAN, TASK and LAK its carriers are neither clearly free nor clearly bound. In HSE06, r²SCAN, TASK and LAK a band edge isn't well defined.", "r²SCAN": 6.8}]}]}